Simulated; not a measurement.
{"formula": "MgTe", "space_group": "P6_3mc", "property": "point defect", "of": {"defect": "interstitial H"}, "method": {"name": "HSE06 supercell at one k-point, with the atoms held where r²SCAN+rVV10 left them after a search in PBEsol, and corrected for its size", "program": "VASP 6.6.1, with our DFT code for the band gap and the permittivities, and pydefect 0.10.1 for the correction", "known_error": "Hydrogen's levels were 0.09 eV from measured ones on average in eight semiconductors, though in wide gaps it came out deep where a shallow state is also seen."}, "notes": ["Charges from +1 to −1 were calculated, in a supercell of 48 atoms whose images lie 11.8 Å apart. There, at one mean-value k-point, away from Γ, VASP relaxed eleven defect structures with PBEsol, and then, with r²SCAN+rVV10, the best at each charge that the defect held. A relaxation stops, often at its first step in the second functional, once it is predicted to gain under 4 meV more in the first or 8 meV in the second, and that gain is counted. One that runs out of steps may have up to 50 meV left. The size correction (after Kumagai and Oba) uses a static permittivity of 7.1 to 7.5 by axis.", "Only the nearest neighbours are listed, so longer bonds may be left out.", "The remaining notes are on the crystal's structure and ground state.", "The gap in r²SCAN+rVV10 is typically 20 to 30% too narrow, by our tests.", "With spin–orbit coupling a gap in r²SCAN+rVV10 is usually too narrow, so it needn't be nearer the real one than the gap without."], "caution": "Some of these results are doubtful; see the notes after them.", "values": {"host_band_gap_eV": 3.38, "stable_charges": [1, -1], "transition_levels": [{"charges": "+1/-1", "above_valence_band_eV": 1.61, "below_conduction_band_eV": 1.76}]}, "structure": {"cell": {"a": 4.559, "c": 7.426}, "sites": [["Mg", "2b", "1/3", "2/3", 0], ["Te", "2b", "1/3", "2/3", 0.3762]], "relaxed_in": "r²SCAN+rVV10", "starting_structure": "a measured one from the Crystallography Open Database"}, "ground_state": {"method": "r²SCAN+rVV10", "program": "our DFT code", "energy_above_hull_meV_per_atom": 0, "magnetic_order": "none"}, "notes_on_the_results": {"notes": ["VASP then ran HSE06 on four of the defect's structures and on the perfect cell, with the atoms held. Those are the states that were stable in r²SCAN or might become so, and the hybrid hasn't tested any other charge. The valence-band top is the perfect cell's highest level, moved by r²SCAN's step from its k-point to the true top, and the gap of 3.4 eV is HSE06's by our DFT code. These values leave out spin–orbit coupling, which narrows the ground state's gap by 0.26 eV.", "As the Fermi level rises through the gap, the defect's charge goes from +1 to −1. (+1/−1) lies 1.61 eV above the valence-band top and 1.76 eV below the conduction-band bottom. It takes more than one electron at once (negative U), and there the charge 0 lies 0.76 eV higher.", "Counting from the valence-band top, the study from r²SCAN+rVV10's energies, in the same gap, has (+1/−1) at 1.51 eV.", "At a charge of +1, it has 1 Te at 1.67 Å, and one Mg atom has moved 1.4 Å away from it. At a charge of −1, it has 3 Mg at 2.03 to 2.10 Å.", "HSE06 often makes so wide a gap too narrow, by a few tenths of an eV or, in the widest, by over 2 eV, so levels may lie further from one edge or both than is given, and one just inside the true gap may be missed."]}, "run_times": {"this_property": ["Our DFT code, r²SCAN single point, 2 runs (4 atoms): 2 s (75 k-points) and 3 s (320 k-points) on 4 vCPUs (AMD EPYC).", "Our DFT code, r²SCAN single point with band energies, 3 runs (4 atoms): from 2 s (75 k-points, bands at 3 k-points) to 5 s (75 k-points, bands at 60 k-points) on 4 vCPUs (AMD EPYC), summing to 10 s.", "Our DFT code, HSE06 single point with band energies (4 atoms, 48 k-points, bands at 3 k-points): 14 s on 16 vCPUs (Intel Xeon).", "Our DFT code, r²SCAN DFPT Γ-point phonons, permittivity and Born charges with their ground state (4 atoms, 75 k-points, 600-point k-mesh for the field's response in a reduced basis): 68 s on 4 vCPUs (AMD EPYC).", "pydefect, finite-size charge corrections, 20 runs: 2 to 3 s each on 4 vCPUs, summing to 45 s.", "Its runs, timed or not, include those on the perfect crystal, and the semilocal search for the defect's structures."]}}